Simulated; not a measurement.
{"material": "an amorphous solid of 22.8% PbO, 5.8% Bi₂O₃, 13.0% Al₂O₃, 58.5% SiO₂ by moles", "nominal_atomic_percent": {"Al": 8.25, "Bi": 3.66, "O": 62.27, "Pb": 7.23, "Si": 18.59}, "how_its_cells_were_made": "The learned potential PET-MAD-S 1.6 cooled 6 melts of about 100 atoms (starting temperature 3800 to 4400 K) at 83 to 97 K/ps, with its pressure corrected to DFT's, to 45% of their starting temperature, and then to 300 K in a few ps. VASP, in r²SCAN+rVV10 without spin, then relaxed each glass's atoms and volume at 0 K. Springs kept the hot anions from pairing. So fast a quench leaves more disorder than a real glass has, and the composition may really crystallise or unmix.", "cell": "Number 6 of 6. One cell's values scatter about the glass's.", "atoms_in_the_cell": {"Al": 9, "Bi": 3, "O": 63, "Pb": 7, "Si": 19}, "structure": {"method": "A learned potential's quench, last relaxed in r²SCAN+rVV10 by our DFT code.", "cubic_cell_side_angstrom": 11.184, "positions_angstrom": {"Al": [[4.62, 8.38, 10.24], [10.79, 4.81, 2.39], [7.92, 0.37, 0.98], [6.34, 10.19, 6.68], [10.04, 10.29, 2.81], [8.5, 2.53, 10.49], [2.82, 7.31, 7.89], [3.71, 9.97, 7.02], [8.56, 8.33, 4.35]], "Bi": [[6.54, 4.1, 4.46], [8.48, 5.99, 9.77], [4.28, 1.88, 6.46]], "O": [[11.1, 8.98, 2.91], [0.33, 5.57, 3.86], [11.11, 4.62, 9.09], [5.77, 2.18, 3.99], [2.99, 11.17, 6.03], [5.79, 2.56, 1.37], [2.95, 2.08, 8.06], [8.79, 9.41, 9.99], [4.16, 4.79, 7.91], [6.6, 4.96, 8.46], [4.2, 4.12, 5.41], [9.29, 10.33, 1.12], [0.34, 1.34, 8.17], [7.06, 8.25, 5.18], [7.6, 0.97, 10.53], [8.79, 1.79, 1.47], [4.94, 5.05, 10.45], [4.68, 7.58, 3.94], [7.73, 3.83, 2.72], [3.02, 9.11, 10.55], [0.41, 4.68, 0.66], [2.15, 0.29, 9.78], [9.25, 0.62, 6.51], [5.53, 6.3, 6.11], [6.9, 0.06, 5.44], [1.08, 7.77, 4.96], [6.62, 0.19, 2.12], [5.0, 8.99, 6.23], [10.2, 2.74, 10.65], [7.57, 3.88, 11.18], [10.12, 7.9, 0.58], [1.97, 1.47, 4.25], [9.69, 7.23, 5.06], [7.21, 7.43, 8.97], [8.39, 8.18, 2.63], [10.15, 7.04, 8.75], [7.76, 6.94, 0.35], [1.59, 6.55, 8.81], [8.99, 10.15, 4.29], [7.53, 9.77, 7.82], [0.14, 5.85, 6.62], [2.06, 10.69, 1.18], [2.25, 9.94, 3.9], [2.6, 9.0, 7.81], [8.37, 3.0, 8.71], [0.27, 9.79, 10.6], [5.02, 11.05, 7.61], [4.44, 7.11, 8.89], [3.21, 5.52, 1.22], [5.82, 2.41, 8.12], [4.13, 0.78, 2.45], [2.18, 7.78, 2.51], [1.54, 2.85, 10.12], [9.5, 5.84, 2.0], [5.8, 5.15, 1.69], [2.99, 6.46, 6.36], [10.57, 3.22, 2.94], [10.75, 0.67, 2.78], [5.98, 9.48, 9.97], [7.49, 3.48, 6.32], [0.41, 10.77, 5.5], [8.74, 1.61, 4.14], [4.85, 7.4, 0.46]], "Pb": [[1.99, 1.68, 2.07], [10.11, 2.69, 6.91], [10.8, 10.35, 7.48], [3.03, 5.91, 3.54], [4.06, 9.61, 2.24], [5.36, 0.89, 9.82], [1.51, 6.88, 0.32]], "Si": [[7.05, 3.43, 7.88], [7.4, 9.01, 9.21], [1.87, 10.27, 10.83], [1.71, 1.67, 8.99], [8.88, 7.18, 1.48], [9.69, 1.92, 2.81], [0.14, 6.06, 8.27], [11.14, 6.56, 5.12], [4.7, 5.82, 0.69], [5.55, 7.73, 5.27], [5.12, 5.54, 8.95], [9.96, 9.36, 11.1], [6.81, 3.86, 1.41], [1.8, 0.04, 4.91], [4.17, 5.38, 6.39], [1.3, 8.63, 3.59], [5.6, 1.41, 2.55], [0.22, 3.74, 10.48], [8.45, 0.34, 5.12]]}}, "density": {"method": "The volume that VASP's r²SCAN+rVV10 gave after the learned potential's quench.", "known_error": "It was 4% from the measured density (root mean square) in 45 oxide glasses and dense films.", "g_per_cm3": 4.58}, "thermal_conductivity": {"method": "Calculated by the harmonic theory of Allen and Feldman, in r²SCAN+rVV10 without spin, by our plane-wave PAW DFT code. That relaxed the cell's atoms again at its volume, to 0.003 eV/Å, and found its force constants by perturbation theory, at 500 eV and Γ. They were interpolated to 4×4×4 wavevectors, with the long-ranged forces of the Born charges. A mode's diffusivity sums its couplings to the others by the heat flux, and we gave that sum's delta function a Gaussian's standard deviation of 1.3 meV, which is four spacings of the lower half of the modes. The modes have Bose–Einstein statistics, and the structure is frozen at every temperature. Anharmonicity, the long free paths of sound waves, any electrons' heat and a film's interfaces are left out.", "known_error": "It usually reads low, and it failed its check on films. For about 55 bulk oxide glasses at room temperature, it gave a median 0.8 of the measured value, and 0.65 to 1.1 for eight in ten. About a quarter of those were measured as diffusivities, which we multiplied by our own heat capacities. For 19 oxide and nitride films the median was 0.8 too, but that range was 0.5 to 1.6, and it predicted the changes between one laboratory's films no better than assuming none. In–Zn and In–Ga–Zn oxides read 0.45 to 0.75, and no oxide of Hf or Zr could be checked. Other temperatures are nearly unchecked, and the cold values can be much lower still, as Si₃N₄'s was at 100 K.", "cautions": ["Some of these results are doubtful; see the notes after them."], "at_300_k_w_per_m_k": 0.66, "along_x_y_and_z_at_300_k_w_per_m_k": [0.658, 0.675, 0.647], "by_temperature_w_per_m_k": {"100 K": 0.332, "150 K": 0.458, "200 K": 0.547, "250 K": 0.611, "300 K": 0.66, "400 K": 0.726, "500 K": 0.766, "600 K": 0.792}, "notes_on_the_results": {"cautions": ["In this cell, some interpolated modes away from Γ are imaginary, and are left out."]}}, "dielectric_response": {"method": "Perturbation theory in r²SCAN+rVV10 by our DFT code, on a shifted 2×2×2 mesh, with the ions' part from the harmonic modes at Γ. One soft mode can dominate that part in a cell.", "known_error": "These weren't themselves checked against measurements. In 356 oxide cells both constants were a median 2% above those of a method in VASP, whose static constant erred by about 25% against measured oxides. That one was 1.6 to 1.8 times too high for five of nine films with much La or Zr, and only 0.4 to 0.6 of the four highest measured constants, those of Nb₂O₅, SrTa₂O₆, LaLuO₃ and a bismuth borate.", "electronic_dielectric_constant": 3.07, "static_dielectric_constant": 11.4, "mean_born_charges_e": {"Al": 2.82, "Bi": 3.75, "O": -1.9, "Pb": 2.84, "Si": 3.31}}, "run_times": ["r²SCAN+rVV10 relaxation, perturbation theory with a field and Allen–Feldman sums in our DFT code (101 atoms): 501 s on 16 vCPUs (AMD EPYC)."]}